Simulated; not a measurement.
{"material": "amorphous Hf₀.₈Er₀.₂O₁.₉ on GaN", "family": "amorphous insulators on GaN and silicon carbide", "design": {"channel": "GaN", "host": "Hf", "guest": "Er", "share": 0.2, "nitrogen": 0}, "what": "one periodic stack of amorphous Hf₀.₈Er₀.₂O₁.₉ and GaN(0001), with two interfaces", "formula": "Er8Ga120Hf32H18N120O85", "method": "Quenched from the melt with the learned potential PET-MAD, and partly relaxed in r²SCAN (our DFT code) with the channel's inner planes held. The barriers use this stack's line-up, HSE06 edges for the channel, and dielectric-dependent PBE0 edges for the vibrating glass. The channel is two mirrored halves, whose backs are capped with hydrogen and face each other across a gap.", "check_against_measurements": {"summary": "Barriers for holes were compared with 18 photoemission values from three groups, mostly of simple oxides on GaN. A change of insulator within one group's values was 0.63 eV off, against 1.03 eV for predicting no change, but among the metal oxides alone it was hardly better than predicting no change. Barriers for electrons failed the same check (1.6 eV off, no better than no change), and oxynitrides, the interface's own dipole and the other properties are unchecked.", "properties": {"barrier for holes": {"bar": "missed, with an error in a change of 0.63 eV, where 0.5 was allowed and predicting no change gives 1.03", "least_change_taken_as_resolved": "0.65 eV"}}, "failed": {"barrier for electrons": "an error in a change of 1.63 eV, against a bar of 0.50 and 1.60 for predicting no change"}}, "known_limit": "Against 12 measured cases on GaN and SiC, ten of this method's conduction edges were within about 0.8 eV, as often high as low. MgO's was about 3 eV too low, and that of an oxide of Al and Ti 1.5 eV too high. So a change in the barrier for electrons between insulators was no better than predicting none. Where our DFT code holds a lanthanide's 4f shell in the core, it uses pslibrary's PAW files with an added f projector. That projector was set by agreement with VASP, so a repeat in VASP isn't wholly independent.", "caveats": ["The learned potential treated Er as Y. DFT has Er with its 4f shell in the core, so the edges leave out any 4f levels.", "By our own rule, a cell is partly crystallised if its cations' strongest Bragg peak is over half a perfect crystal's. Glassy ones have 0.15 to 0.4 of it, and some lie between.", "The hybrid's gaps of these glasses can miss those of real films by about 2 eV either way. Silica's is 9.9 eV against a measured 8.9 (Afanas'ev and Stesmans, 2000), and MgO's barriers on GaN are 2.3 eV for holes and 0.1 for electrons, against a measured 1.2 and 2.8 (Supardan and colleagues, 2019)."], "against_photoemission": "This very pair wasn't compared. In the check's HfO₂ on GaN, the barrier for holes is 0.31 eV above the median of 2 series of measurements (whose values span 1.3 eV). This design may miss by another amount.", "quench_ps": 13.8, "partly_crystallised": false, "strongest_bragg_peak_of_the_cations": 0.202, "barriers_ev": {"electrons": 1.694, "holes": 1.389}, "r2scan_gap_at_one_k_point_ev": 2.286, "largest_force_left_ev_angstrom": 0.067, "structure_from_learned_potential": {"lattice_angstrom": [[9.567, 5.524, 0.0], [-9.567, 5.524, 0.0], [0.0, 0.0, 47.018]], "sites_fractional": [["Ga", 0.9923, 0.4915, 0.5953], ["Ga", 0.1615, 0.8245, 0.5975], ["Ga", 0.9973, 0.9894, 0.5962], ["Ga", 0.1613, 0.3246, 0.5949], ["Ga", 0.3301, 0.6609, 0.5957], ["Ga", 0.3248, 0.1567, 0.5971], ["Ga", 0.494, 0.4925, 0.5967], ["Ga", 0.6664, 0.8317, 0.5954], ["Ga", 0.4952, 0.993, 0.598], ["Ga", 0.6609, 0.3271, 0.5963], ["Ga", 0.8256, 0.6588, 0.5975], ["Ga", 0.8275, 0.1612, 0.5942], ["N", 0.1626, 0.6589, 0.5834], ["N", 0.3291, 0.993, 0.5836], ["N", 0.1608, 0.1585, 0.5823], ["N", 0.3297, 0.494, 0.5827], ["N", 0.4964, 0.8278, 0.583], ["N", 0.493, 0.326, 0.5839], ["N", 0.6595, 0.6606, 0.583], ["N", 0.8329, 0.9957, 0.5826], ["N", 0.6588, 0.1603, 0.5826], ["N", 0.8279, 0.4937, 0.5827], ["N", 0.9936, 0.822, 0.583], ["N", 0.9963, 0.3275, 0.5819], ["Ga", 0.1664, 0.6662, 0.5416], ["Ga", 0.333, 0.999, 0.542], ["Ga", 0.166, 0.1655, 0.5412], ["Ga", 0.3334, 0.4996, 0.5412], ["Ga", 0.4997, 0.8332, 0.5415], ["Ga", 0.4988, 0.3323, 0.5418], ["Ga", 0.666, 0.6657, 0.5416], ["Ga", 0.8337, 0.9993, 0.5412], ["Ga", 0.6651, 0.1657, 0.5413], ["Ga", 0.8327, 0.4996, 0.5414], ["Ga", 0.9991, 0.8315, 0.5417], ["Ga", 0.9997, 0.3329, 0.5408], ["N", 0.0, 0.5, 0.5279], ["N", 0.1667, 0.8333, 0.5279], ["N", 0.0, 0.0, 0.5279], ["N", 0.1667, 0.3333, 0.5279], ["N", 0.3333, 0.6667, 0.5279], ["N", 0.3333, 0.1667, 0.5279], ["N", 0.5, 0.5, 0.5279], ["N", 0.6667, 0.8333, 0.5279], ["N", 0.5, 0.0, 0.5279], ["N", 0.6667, 0.3333, 0.5279], ["N", 0.8333, 0.6667, 0.5279], ["N", 0.8333, 0.1667, 0.5279], ["Ga", 0.0, 0.5, 0.4863], ["Ga", 0.1667, 0.8333, 0.4863], ["Ga", 0.0, 0.0, 0.4863], ["Ga", 0.1667, 0.3333, 0.4863], ["Ga", 0.3333, 0.6667, 0.4863], ["Ga", 0.3333, 0.1667, 0.4863], ["Ga", 0.5, 0.5, 0.4863], ["Ga", 0.6667, 0.8333, 0.4863], ["Ga", 0.5, 0.0, 0.4863], ["Ga", 0.6667, 0.3333, 0.4863], ["Ga", 0.8333, 0.6667, 0.4863], ["Ga", 0.8333, 0.1667, 0.4863], ["N", 0.1667, 0.6667, 0.4726], ["N", 0.3333, 1.0, 0.4726], ["N", 0.1667, 0.1667, 0.4726], ["N", 0.3333, 0.5, 0.4726], ["N", 0.5, 0.8333, 0.4726], ["N", 0.5, 0.3333, 0.4726], ["N", 0.6667, 0.6667, 0.4726], ["N", 0.8333, 1.0, 0.4726], ["N", 0.6667, 0.1667, 0.4726], ["N", 0.8333, 0.5, 0.4726], ["N", 0.0, 0.8333, 0.4726], ["N", 1.0, 0.3333, 0.4726], ["Ga", 0.1667, 0.6667, 0.431], ["Ga", 0.3333, 1.0, 0.431], ["Ga", 0.1667, 0.1667, 0.431], ["Ga", 0.3333, 0.5, 0.431], ["Ga", 0.5, 0.8333, 0.431], ["Ga", 0.5, 0.3333, 0.431], ["Ga", 0.6667, 0.6667, 0.431], ["Ga", 0.8333, 1.0, 0.431], ["Ga", 0.6667, 0.1667, 0.431], ["Ga", 0.8333, 0.5, 0.431], ["Ga", 0.0, 0.8333, 0.431], ["Ga", 1.0, 0.3333, 0.431], ["N", 0.0, 0.5, 0.4174], ["N", 0.1667, 0.8333, 0.4174], ["N", 0.0, 0.0, 0.4174], ["N", 0.1667, 0.3333, 0.4174], ["N", 0.3333, 0.6667, 0.4174], ["N", 0.3333, 0.1667, 0.4174], ["N", 0.5, 0.5, 0.4174], ["N", 0.6667, 0.8333, 0.4174], ["N", 0.5, 0.0, 0.4174], ["N", 0.6667, 0.3333, 0.4174], ["N", 0.8333, 0.6667, 0.4174], ["N", 0.8333, 0.1667, 0.4174], ["Ga", 0.0, 0.5, 0.3758], ["Ga", 0.1667, 0.8333, 0.3758], ["Ga", 0.0, 0.0, 0.3758], ["Ga", 0.1667, 0.3333, 0.3758], ["Ga", 0.3333, 0.6667, 0.3758], ["Ga", 0.3333, 0.1667, 0.3758], ["Ga", 0.5, 0.5, 0.3758], ["Ga", 0.6667, 0.8333, 0.3758], ["Ga", 0.5, 0.0, 0.3758], ["Ga", 0.6667, 0.3333, 0.3758], ["Ga", 0.8333, 0.6667, 0.3758], ["Ga", 0.8333, 0.1667, 0.3758], ["N", 0.1667, 0.6667, 0.3622], ["N", 0.3333, 1.0, 0.3622], ["N", 0.1667, 0.1667, 0.3622], ["N", 0.3333, 0.5, 0.3622], ["N", 0.5, 0.8333, 0.3622], ["N", 0.5, 0.3333, 0.3622], ["N", 0.6667, 0.6667, 0.3622], ["N", 0.8333, 1.0, 0.3622], ["N", 0.6667, 0.1667, 0.3622], ["N", 0.8333, 0.5, 0.3622], ["N", 0.0, 0.8333, 0.3622], ["N", 1.0, 0.3333, 0.3622], ["H", 0.3333, 1.0, 0.3405], ["H", 0.1667, 0.1667, 0.3405], ["H", 0.3333, 0.5, 0.3405], ["H", 0.5, 0.8333, 0.3405], ["H", 0.6667, 0.6667, 0.3405], ["H", 0.6667, 0.1667, 0.3405], ["H", 0.8333, 0.5, 0.3405], ["H", 0.0, 0.8333, 0.3405], ["H", 1.0, 0.3333, 0.3405], ["Ga", 0.0048, 0.5043, 0.9996], ["Ga", 0.1749, 0.843, 1.0], ["Ga", 0.0003, 0.0028, 0.999], ["Ga", 0.1704, 0.3354, 0.9992], ["Ga", 0.3365, 0.669, 0.0015], ["Ga", 0.3349, 0.169, 0.0001], ["Ga", 0.5016, 0.5015, 0.001], ["Ga", 0.6721, 0.836, 0.9999], ["Ga", 0.5063, 0.0061, 0.0005], ["Ga", 0.6701, 0.3336, 0.9986], ["Ga", 0.8394, 0.6657, 0.0012], ["Ga", 0.8334, 0.1675, 0.9982], ["N", 0.1697, 0.6721, 0.0135], ["N", 0.3383, 0.0053, 0.0146], ["N", 0.1674, 0.1683, 0.0134], ["N", 0.3348, 0.501, 0.0142], ["N", 0.5047, 0.8361, 0.0129], ["N", 0.5033, 0.3352, 0.0128], ["N", 0.6708, 0.6679, 0.0136], ["N", 0.8355, 0.0024, 0.0137], ["N", 0.6722, 0.1714, 0.014], ["N", 0.8372, 0.4992, 0.0141], ["N", 0.0043, 0.8374, 0.0126], ["N", 0.0032, 0.3358, 0.0119], ["Ga", 0.1664, 0.6672, 0.0551], ["Ga", 0.3339, 0.0008, 0.0554], ["Ga", 0.1664, 0.1666, 0.0549], ["Ga", 0.3331, 0.4995, 0.0554], ["Ga", 0.5013, 0.8343, 0.055], ["Ga", 0.5009, 0.3332, 0.0548], ["Ga", 0.6672, 0.6671, 0.0551], ["Ga", 0.8339, 0.0008, 0.0549], ["Ga", 0.6679, 0.1678, 0.055], ["Ga", 0.8336, 0.4994, 0.0552], ["Ga", 0.0011, 0.8345, 0.0548], ["Ga", 0.0002, 0.3332, 0.0543], ["N", 0.0, 0.5, 0.0688], ["N", 0.1667, 0.8333, 0.0688], ["N", 0.0, 0.0, 0.0688], ["N", 0.1667, 0.3333, 0.0688], ["N", 0.3333, 0.6667, 0.0688], ["N", 0.3333, 0.1667, 0.0688], ["N", 0.5, 0.5, 0.0688], ["N", 0.6667, 0.8333, 0.0688], ["N", 0.5, 0.0, 0.0688], ["N", 0.6667, 0.3333, 0.0688], ["N", 0.8333, 0.6667, 0.0688], ["N", 0.8333, 0.1667, 0.0688], ["Ga", 0.0, 0.5, 0.1105], ["Ga", 0.1667, 0.8333, 0.1105], ["Ga", 0.0, 0.0, 0.1105], ["Ga", 0.1667, 0.3333, 0.1105], ["Ga", 0.3333, 0.6667, 0.1105], ["Ga", 0.3333, 0.1667, 0.1105], ["Ga", 0.5, 0.5, 0.1105], ["Ga", 0.6667, 0.8333, 0.1105], ["Ga", 0.5, 0.0, 0.1105], ["Ga", 0.6667, 0.3333, 0.1105], ["Ga", 0.8333, 0.6667, 0.1105], ["Ga", 0.8333, 0.1667, 0.1105], ["N", 0.1667, 0.6667, 0.1241], ["N", 0.3333, 1.0, 0.1241], ["N", 0.1667, 0.1667, 0.1241], ["N", 0.3333, 0.5, 0.1241], ["N", 0.5, 0.8333, 0.1241], ["N", 0.5, 0.3333, 0.1241], ["N", 0.6667, 0.6667, 0.1241], ["N", 0.8333, 1.0, 0.1241], ["N", 0.6667, 0.1667, 0.1241], ["N", 0.8333, 0.5, 0.1241], ["N", 0.0, 0.8333, 0.1241], ["N", 1.0, 0.3333, 0.1241], ["Ga", 0.1667, 0.6667, 0.1657], ["Ga", 0.3333, 1.0, 0.1657], ["Ga", 0.1667, 0.1667, 0.1657], ["Ga", 0.3333, 0.5, 0.1657], ["Ga", 0.5, 0.8333, 0.1657], ["Ga", 0.5, 0.3333, 0.1657], ["Ga", 0.6667, 0.6667, 0.1657], ["Ga", 0.8333, 1.0, 0.1657], ["Ga", 0.6667, 0.1667, 0.1657], ["Ga", 0.8333, 0.5, 0.1657], ["Ga", 0.0, 0.8333, 0.1657], ["Ga", 1.0, 0.3333, 0.1657], ["N", 0.0, 0.5, 0.1793], ["N", 0.1667, 0.8333, 0.1793], ["N", 0.0, 0.0, 0.1793], ["N", 0.1667, 0.3333, 0.1793], ["N", 0.3333, 0.6667, 0.1793], ["N", 0.3333, 0.1667, 0.1793], ["N", 0.5, 0.5, 0.1793], ["N", 0.6667, 0.8333, 0.1793], ["N", 0.5, 0.0, 0.1793], ["N", 0.6667, 0.3333, 0.1793], ["N", 0.8333, 0.6667, 0.1793], ["N", 0.8333, 0.1667, 0.1793], ["Ga", 0.0, 0.5, 0.221], ["Ga", 0.1667, 0.8333, 0.221], ["Ga", 0.0, 0.0, 0.221], ["Ga", 0.1667, 0.3333, 0.221], ["Ga", 0.3333, 0.6667, 0.221], ["Ga", 0.3333, 0.1667, 0.221], ["Ga", 0.5, 0.5, 0.221], ["Ga", 0.6667, 0.8333, 0.221], ["Ga", 0.5, 0.0, 0.221], ["Ga", 0.6667, 0.3333, 0.221], ["Ga", 0.8333, 0.6667, 0.221], ["Ga", 0.8333, 0.1667, 0.221], ["N", 0.1667, 0.6667, 0.2346], ["N", 0.3333, 1.0, 0.2346], ["N", 0.1667, 0.1667, 0.2346], ["N", 0.3333, 0.5, 0.2346], ["N", 0.5, 0.8333, 0.2346], ["N", 0.5, 0.3333, 0.2346], ["N", 0.6667, 0.6667, 0.2346], ["N", 0.8333, 1.0, 0.2346], ["N", 0.6667, 0.1667, 0.2346], ["N", 0.8333, 0.5, 0.2346], ["N", 0.0, 0.8333, 0.2346], ["N", 1.0, 0.3333, 0.2346], ["H", 0.3333, 1.0, 0.2563], ["H", 0.1667, 0.1667, 0.2563], ["H", 0.3333, 0.5, 0.2563], ["H", 0.5, 0.8333, 0.2563], ["H", 0.6667, 0.6667, 0.2563], ["H", 0.6667, 0.1667, 0.2563], ["H", 0.8333, 0.5, 0.2563], ["H", 0.0, 0.8333, 0.2563], ["H", 1.0, 0.3333, 0.2563], ["Hf", 0.6868, 0.6597, 0.9411], ["Er", 0.0213, 0.2946, 0.8251], ["O", 0.5012, 0.7896, 0.6878], ["O", 0.8346, 0.5699, 0.7469], ["O", 0.825, 0.3557, 0.9012], ["O", 0.5515, 0.5865, 0.7994], ["O", 0.2461, 0.6669, 0.821], ["O", 0.3381, 0.0186, 0.6815], ["O", 0.5119, 0.0362, 0.9628], ["O", 0.6805, 0.4358, 0.7932], ["Hf", 0.2592, 0.3536, 0.8672], ["Hf", 0.839, 0.4737, 0.9353], ["O", 0.2853, 0.3466, 0.9087], ["O", 0.3822, 0.2943, 0.7925], ["O", 0.8535, 0.0613, 0.8183], ["O", 0.4859, 0.7816, 0.8595], ["O", 0.604, 0.0888, 0.8508], ["O", 0.3182, 0.651, 0.9622], ["O", 0.6611, 0.3274, 0.6361], ["Hf", 0.2911, 0.2883, 0.6631], ["O", 0.8979, 0.3654, 0.7302], ["Er", 0.9686, 0.9318, 0.8219], ["O", 0.5035, 0.5262, 0.9613], ["O", 0.0407, 0.679, 0.9086], ["O", 0.4686, 0.9964, 0.7236], ["O", 0.1287, 0.1232, 0.6823], ["Hf", 0.9052, 0.7268, 0.8851], ["O", 0.329, 0.6375, 0.6364], ["O", 0.4255, 0.5147, 0.8459], ["Hf", 0.382, 0.0437, 0.9373], ["Hf", 0.1877, 0.6979, 0.9382], ["O", 0.7759, 0.6197, 0.6346], ["O", 0.9809, 0.46, 0.6347], ["O", 0.2026, 0.4238, 0.7985], ["O", 0.8249, 0.1477, 0.9597], ["O", 0.2116, 0.8657, 0.9606], ["Er", 0.9001, 0.059, 0.661], ["O", 0.5245, 0.6249, 0.9109], ["O", 0.2393, 0.0702, 0.908], ["O", 0.6652, 0.9486, 0.9004], ["Hf", 0.4882, 0.9493, 0.8831], ["O", 0.5228, 0.1371, 0.8994], ["O", 0.6701, 0.8356, 0.635], ["O", 0.108, 0.5564, 0.6923], ["O", 0.2507, 0.4242, 0.6863], ["Hf", 0.4859, 0.9625, 0.677], ["O", 0.631, 0.6381, 0.6837], ["O", 0.7495, 0.561, 0.9101], ["Hf", 0.6378, 0.7683, 0.8826], ["O", 0.9587, 0.4799, 0.7911], ["O", 0.817, 0.8096, 0.7455], ["O", 0.4647, 0.3154, 0.6851], ["Hf", 0.1517, 0.4881, 0.6566], ["O", 0.9968, 0.13, 0.9109], ["O", 0.8228, 0.3128, 0.8355], ["O", 0.4069, 0.0223, 0.7806], ["O", 0.7007, 0.8323, 0.9605], ["Hf", 0.5206, 0.6832, 0.6553], ["Hf", 0.1688, 0.5798, 0.7805], ["Er", 0.7524, 0.1032, 0.7286], ["O", 0.0638, 0.0002, 0.7765], ["O", 0.24, 0.587, 0.9097], ["Er", 0.0234, 0.9984, 0.7299], ["O", 0.2148, 0.7465, 0.7553], ["O", 0.3188, 0.1594, 0.9606], ["O", 0.1976, 0.0072, 0.8222], ["Hf", 0.7694, 0.3696, 0.7605], ["O", 0.1527, 0.8162, 0.636], ["O", 0.4772, 0.4821, 0.6382], ["Hf", 0.1456, 0.9516, 0.6612], ["O", 0.3533, 0.865, 0.9162], ["O", 0.8038, 0.4658, 0.6827], ["O", 0.9696, 0.2855, 0.6766], ["O", 0.8035, 0.9535, 0.7005], ["O", 0.8682, 0.7041, 0.8047], ["O", 0.1982, 0.4784, 0.7458], ["Hf", 0.6546, 0.4844, 0.6621], ["Hf", 0.1606, 0.1654, 0.9341], ["O", 0.389, 0.6731, 0.7759], ["Hf", 0.6893, 0.0793, 0.8129], ["Er", 0.3696, 0.4608, 0.7656], ["Hf", 0.6527, 0.7691, 0.719], ["O", 0.673, 0.1334, 0.6846], ["O", 0.9678, 0.6274, 0.8548], ["Hf", 0.6871, 0.2792, 0.8719], ["O", 0.7338, 0.1758, 0.7749], ["O", 0.6907, 0.35, 0.9599], ["Hf", 0.4241, 0.8745, 0.7608], ["O", 0.1677, 0.3297, 0.6344], ["O", 0.3856, 0.2575, 0.8541], ["Hf", 0.5108, 0.4104, 0.8249], ["O", 0.0167, 0.5323, 0.9595], ["O", 0.1989, 0.342, 0.9596], ["O", 0.7638, 0.7426, 0.8568], ["O", 0.2887, 0.1443, 0.6357], ["Hf", 0.8525, 0.5194, 0.8222], ["O", 0.9993, 0.0218, 0.9595], ["O", 0.5465, 0.8872, 0.8033], ["O", 0.5669, 0.5866, 0.7423], ["Hf", 0.8071, 0.3038, 0.6591], ["Hf", 0.4316, 0.1622, 0.7156], ["Hf", 0.7323, 0.6405, 0.7711], ["Hf", 0.2442, 0.0427, 0.8643], ["Hf", 0.4362, 0.6843, 0.8189], ["O", 0.1184, 0.1871, 0.8466], ["Hf", 0.3396, 0.5143, 0.9356], ["O", 0.4882, 0.9689, 0.6364], ["O", 0.3039, 0.8997, 0.8634], ["O", 0.8126, 0.1577, 0.633], ["Hf", 0.0726, 0.3654, 0.7157], ["O", 0.1385, 0.4374, 0.8593], ["O", 0.0371, 0.8406, 0.6963], ["Er", 0.9745, 0.6267, 0.7097], ["O", 0.6066, 0.8877, 0.7437], ["O", 0.6048, 0.2816, 0.7364], ["O", 0.0377, 0.9099, 0.8669], ["O", 0.8089, 0.819, 0.9112], ["Er", 0.1714, 0.648, 0.8686], ["O", 0.9961, 0.9683, 0.6354], ["O", 0.8343, 0.6435, 0.9619], ["O", 0.6743, 0.4299, 0.8493], ["Hf", 0.8299, 0.0147, 0.9341], ["O", 0.2731, 0.1331, 0.739], ["O", 0.983, 0.1737, 0.7322], ["Hf", 0.2708, 0.0875, 0.7842]]}, "structure_after_r2scan": {"lattice_angstrom": [[9.567, 5.524, 0.0], [-9.567, 5.524, 0.0], [0.0, 0.0, 47.018]], "sites_fractional": [["Ga", 0.9918, 0.4931, 0.5954], ["Ga", 0.1609, 0.8269, 0.598], ["Ga", 0.9965, 0.9917, 0.5971], ["Ga", 0.1607, 0.3265, 0.5955], ["Ga", 0.3296, 0.6627, 0.5958], ["Ga", 0.3247, 0.1589, 0.5976], ["Ga", 0.4939, 0.4948, 0.5969], ["Ga", 0.6647, 0.8316, 0.5956], ["Ga", 0.495, 0.9945, 0.5987], ["Ga", 0.6603, 0.3285, 0.5967], ["Ga", 0.8252, 0.6604, 0.5977], ["Ga", 0.8273, 0.1622, 0.5952], ["N", 0.162, 0.661, 0.5837], ["N", 0.3289, 0.995, 0.5841], ["N", 0.1606, 0.1604, 0.5828], ["N", 0.329, 0.4954, 0.583], ["N", 0.4954, 0.8296, 0.5832], ["N", 0.4929, 0.328, 0.5842], ["N", 0.6592, 0.6614, 0.5829], ["N", 0.8321, 0.9968, 0.5831], ["N", 0.6592, 0.1617, 0.5832], ["N", 0.8271, 0.4948, 0.5829], ["N", 0.9935, 0.8248, 0.5834], ["N", 0.9957, 0.3286, 0.5822], ["Ga", 0.1662, 0.6665, 0.5417], ["Ga", 0.3331, 0.9995, 0.5423], ["Ga", 0.1659, 0.1656, 0.5415], ["Ga", 0.3333, 0.4996, 0.5414], ["Ga", 0.4995, 0.8335, 0.5417], ["Ga", 0.4989, 0.3326, 0.542], ["Ga", 0.6659, 0.6659, 0.5416], ["Ga", 0.8339, 0.9997, 0.5415], ["Ga", 0.665, 0.1658, 0.5417], ["Ga", 0.8324, 0.4997, 0.5416], ["Ga", 0.9991, 0.832, 0.542], ["Ga", 0.9997, 0.3328, 0.5411], ["N", 0.0, 0.5, 0.5279], ["N", 0.1667, 0.8333, 0.5279], ["N", 0.0, 0.0, 0.5279], ["N", 0.1667, 0.3333, 0.5279], ["N", 0.3333, 0.6667, 0.5279], ["N", 0.3333, 0.1667, 0.5279], ["N", 0.5, 0.5, 0.5279], ["N", 0.6667, 0.8333, 0.5279], ["N", 0.5, 0.0, 0.5279], ["N", 0.6667, 0.3333, 0.5279], ["N", 0.8333, 0.6667, 0.5279], ["N", 0.8333, 0.1667, 0.5279], ["Ga", 0.0, 0.5, 0.4863], ["Ga", 0.1667, 0.8333, 0.4863], ["Ga", 0.0, 0.0, 0.4863], ["Ga", 0.1667, 0.3333, 0.4863], ["Ga", 0.3333, 0.6667, 0.4863], ["Ga", 0.3333, 0.1667, 0.4863], ["Ga", 0.5, 0.5, 0.4863], ["Ga", 0.6667, 0.8333, 0.4863], ["Ga", 0.5, 0.0, 0.4863], ["Ga", 0.6667, 0.3333, 0.4863], ["Ga", 0.8333, 0.6667, 0.4863], ["Ga", 0.8333, 0.1667, 0.4863], ["N", 0.1667, 0.6667, 0.4726], ["N", 0.3333, 1.0, 0.4726], ["N", 0.1667, 0.1667, 0.4726], ["N", 0.3333, 0.5, 0.4726], ["N", 0.5, 0.8333, 0.4726], ["N", 0.5, 0.3333, 0.4726], ["N", 0.6667, 0.6667, 0.4726], ["N", 0.8333, 1.0, 0.4726], ["N", 0.6667, 0.1667, 0.4726], ["N", 0.8333, 0.5, 0.4726], ["N", 0.0, 0.8333, 0.4726], ["N", 1.0, 0.3333, 0.4726], ["Ga", 0.1667, 0.6667, 0.431], ["Ga", 0.3333, 1.0, 0.431], ["Ga", 0.1667, 0.1667, 0.431], ["Ga", 0.3333, 0.5, 0.431], ["Ga", 0.5, 0.8333, 0.431], ["Ga", 0.5, 0.3333, 0.431], ["Ga", 0.6667, 0.6667, 0.431], ["Ga", 0.8333, 1.0, 0.431], ["Ga", 0.6667, 0.1667, 0.431], ["Ga", 0.8333, 0.5, 0.431], ["Ga", 0.0, 0.8333, 0.431], ["Ga", 1.0, 0.3333, 0.431], ["N", 0.0, 0.5, 0.4174], ["N", 0.1667, 0.8333, 0.4174], ["N", 0.0, 0.0, 0.4174], ["N", 0.1667, 0.3333, 0.4174], ["N", 0.3333, 0.6667, 0.4174], ["N", 0.3333, 0.1667, 0.4174], ["N", 0.5, 0.5, 0.4174], ["N", 0.6667, 0.8333, 0.4174], ["N", 0.5, 0.0, 0.4174], ["N", 0.6667, 0.3333, 0.4174], ["N", 0.8333, 0.6667, 0.4174], ["N", 0.8333, 0.1667, 0.4174], ["Ga", 0.0, 0.5, 0.3758], ["Ga", 0.1667, 0.8333, 0.3758], ["Ga", 0.0, 0.0, 0.3758], ["Ga", 0.1667, 0.3333, 0.3758], ["Ga", 0.3333, 0.6667, 0.3758], ["Ga", 0.3333, 0.1667, 0.3758], ["Ga", 0.5, 0.5, 0.3758], ["Ga", 0.6667, 0.8333, 0.3758], ["Ga", 0.5, 0.0, 0.3758], ["Ga", 0.6667, 0.3333, 0.3758], ["Ga", 0.8333, 0.6667, 0.3758], ["Ga", 0.8333, 0.1667, 0.3758], ["N", 0.1667, 0.6667, 0.3622], ["N", 0.3333, 1.0, 0.3622], ["N", 0.1667, 0.1667, 0.3622], ["N", 0.3333, 0.5, 0.3622], ["N", 0.5, 0.8333, 0.3622], ["N", 0.5, 0.3333, 0.3622], ["N", 0.6667, 0.6667, 0.3622], ["N", 0.8333, 1.0, 0.3622], ["N", 0.6667, 0.1667, 0.3622], ["N", 0.8333, 0.5, 0.3622], ["N", 0.0, 0.8333, 0.3622], ["N", 1.0, 0.3333, 0.3622], ["H", 0.3333, 1.0, 0.3405], ["H", 0.1667, 0.1667, 0.3405], ["H", 0.3333, 0.5, 0.3405], ["H", 0.5, 0.8333, 0.3405], ["H", 0.6667, 0.6667, 0.3405], ["H", 0.6667, 0.1667, 0.3405], ["H", 0.8333, 0.5, 0.3405], ["H", 0.0, 0.8333, 0.3405], ["H", 1.0, 0.3333, 0.3405], ["Ga", 0.0071, 0.5074, 0.9995], ["Ga", 0.1773, 0.8456, 1.0], ["Ga", 0.0031, 0.0062, 0.999], ["Ga", 0.1733, 0.3386, 0.999], ["Ga", 0.3384, 0.6712, 0.0014], ["Ga", 0.3368, 0.1716, 0.0003], ["Ga", 0.5039, 0.5045, 0.0008], ["Ga", 0.675, 0.8392, 0.0001], ["Ga", 0.5085, 0.0099, 0.0007], ["Ga", 0.6731, 0.3366, 0.9986], ["Ga", 0.8413, 0.6683, 0.0014], ["Ga", 0.8359, 0.1705, 0.9987], ["N", 0.1721, 0.6747, 0.0135], ["N", 0.3402, 0.0081, 0.0147], ["N", 0.1699, 0.1715, 0.0135], ["N", 0.3376, 0.504, 0.0141], ["N", 0.5068, 0.839, 0.0128], ["N", 0.5058, 0.3381, 0.0127], ["N", 0.6729, 0.6705, 0.0137], ["N", 0.8383, 0.0053, 0.0139], ["N", 0.6749, 0.1745, 0.0143], ["N", 0.8398, 0.5019, 0.0141], ["N", 0.0067, 0.8403, 0.0126], ["N", 0.0063, 0.3391, 0.0119], ["Ga", 0.1667, 0.6676, 0.0551], ["Ga", 0.3341, 0.0011, 0.0555], ["Ga", 0.1669, 0.1673, 0.0549], ["Ga", 0.3334, 0.4998, 0.0554], ["Ga", 0.5013, 0.8346, 0.0549], ["Ga", 0.5012, 0.3337, 0.0547], ["Ga", 0.6674, 0.6673, 0.0552], ["Ga", 0.8342, 0.0011, 0.055], ["Ga", 0.6683, 0.1683, 0.0551], ["Ga", 0.8339, 0.4994, 0.0552], ["Ga", 0.0013, 0.8349, 0.0547], ["Ga", 0.0006, 0.3339, 0.0543], ["N", 0.0, 0.5, 0.0688], ["N", 0.1667, 0.8333, 0.0688], ["N", 0.0, 0.0, 0.0688], ["N", 0.1667, 0.3333, 0.0688], ["N", 0.3333, 0.6667, 0.0688], ["N", 0.3333, 0.1667, 0.0688], ["N", 0.5, 0.5, 0.0688], ["N", 0.6667, 0.8333, 0.0688], ["N", 0.5, 0.0, 0.0688], ["N", 0.6667, 0.3333, 0.0688], ["N", 0.8333, 0.6667, 0.0688], ["N", 0.8333, 0.1667, 0.0688], ["Ga", 0.0, 0.5, 0.1105], ["Ga", 0.1667, 0.8333, 0.1105], ["Ga", 0.0, 0.0, 0.1105], ["Ga", 0.1667, 0.3333, 0.1105], ["Ga", 0.3333, 0.6667, 0.1105], ["Ga", 0.3333, 0.1667, 0.1105], ["Ga", 0.5, 0.5, 0.1105], ["Ga", 0.6667, 0.8333, 0.1105], ["Ga", 0.5, 0.0, 0.1105], ["Ga", 0.6667, 0.3333, 0.1105], ["Ga", 0.8333, 0.6667, 0.1105], ["Ga", 0.8333, 0.1667, 0.1105], ["N", 0.1667, 0.6667, 0.1241], ["N", 0.3333, 1.0, 0.1241], ["N", 0.1667, 0.1667, 0.1241], ["N", 0.3333, 0.5, 0.1241], ["N", 0.5, 0.8333, 0.1241], ["N", 0.5, 0.3333, 0.1241], ["N", 0.6667, 0.6667, 0.1241], ["N", 0.8333, 1.0, 0.1241], ["N", 0.6667, 0.1667, 0.1241], ["N", 0.8333, 0.5, 0.1241], ["N", 0.0, 0.8333, 0.1241], ["N", 1.0, 0.3333, 0.1241], ["Ga", 0.1667, 0.6667, 0.1657], ["Ga", 0.3333, 1.0, 0.1657], ["Ga", 0.1667, 0.1667, 0.1657], ["Ga", 0.3333, 0.5, 0.1657], ["Ga", 0.5, 0.8333, 0.1657], ["Ga", 0.5, 0.3333, 0.1657], ["Ga", 0.6667, 0.6667, 0.1657], ["Ga", 0.8333, 1.0, 0.1657], ["Ga", 0.6667, 0.1667, 0.1657], ["Ga", 0.8333, 0.5, 0.1657], ["Ga", 0.0, 0.8333, 0.1657], ["Ga", 1.0, 0.3333, 0.1657], ["N", 0.0, 0.5, 0.1793], ["N", 0.1667, 0.8333, 0.1793], ["N", 0.0, 0.0, 0.1793], ["N", 0.1667, 0.3333, 0.1793], ["N", 0.3333, 0.6667, 0.1793], ["N", 0.3333, 0.1667, 0.1793], ["N", 0.5, 0.5, 0.1793], ["N", 0.6667, 0.8333, 0.1793], ["N", 0.5, 0.0, 0.1793], ["N", 0.6667, 0.3333, 0.1793], ["N", 0.8333, 0.6667, 0.1793], ["N", 0.8333, 0.1667, 0.1793], ["Ga", 0.0, 0.5, 0.221], ["Ga", 0.1667, 0.8333, 0.221], ["Ga", 0.0, 0.0, 0.221], ["Ga", 0.1667, 0.3333, 0.221], ["Ga", 0.3333, 0.6667, 0.221], ["Ga", 0.3333, 0.1667, 0.221], ["Ga", 0.5, 0.5, 0.221], ["Ga", 0.6667, 0.8333, 0.221], ["Ga", 0.5, 0.0, 0.221], ["Ga", 0.6667, 0.3333, 0.221], ["Ga", 0.8333, 0.6667, 0.221], ["Ga", 0.8333, 0.1667, 0.221], ["N", 0.1667, 0.6667, 0.2346], ["N", 0.3333, 1.0, 0.2346], ["N", 0.1667, 0.1667, 0.2346], ["N", 0.3333, 0.5, 0.2346], ["N", 0.5, 0.8333, 0.2346], ["N", 0.5, 0.3333, 0.2346], ["N", 0.6667, 0.6667, 0.2346], ["N", 0.8333, 1.0, 0.2346], ["N", 0.6667, 0.1667, 0.2346], ["N", 0.8333, 0.5, 0.2346], ["N", 0.0, 0.8333, 0.2346], ["N", 1.0, 0.3333, 0.2346], ["H", 0.3333, 1.0, 0.2563], ["H", 0.1667, 0.1667, 0.2563], ["H", 0.3333, 0.5, 0.2563], ["H", 0.5, 0.8333, 0.2563], ["H", 0.6667, 0.6667, 0.2563], ["H", 0.6667, 0.1667, 0.2563], ["H", 0.8333, 0.5, 0.2563], ["H", 0.0, 0.8333, 0.2563], ["H", 1.0, 0.3333, 0.2563], ["Hf", 0.6915, 0.6654, 0.9412], ["Er", 0.0199, 0.3065, 0.8243], ["O", 0.5054, 0.801, 0.6885], ["O", 0.8414, 0.5845, 0.747], ["O", 0.8252, 0.3609, 0.9007], ["O", 0.5581, 0.6029, 0.8008], ["O", 0.253, 0.6742, 0.8227], ["O", 0.3403, 0.026, 0.6823], ["O", 0.5154, 0.0471, 0.9634], ["O", 0.685, 0.4519, 0.7929], ["Hf", 0.2524, 0.3544, 0.8663], ["Hf", 0.8447, 0.48, 0.9351], ["O", 0.2858, 0.3534, 0.9079], ["O", 0.3851, 0.3112, 0.7927], ["O", 0.854, 0.0735, 0.8185], ["O", 0.5017, 0.7967, 0.8597], ["O", 0.6036, 0.0964, 0.8513], ["O", 0.3208, 0.654, 0.9621], ["O", 0.6602, 0.3314, 0.6367], ["Hf", 0.2943, 0.2979, 0.6634], ["O", 0.9025, 0.3788, 0.7307], ["Er", 0.9828, 0.9597, 0.8224], ["O", 0.5073, 0.5315, 0.9613], ["O", 0.0453, 0.6845, 0.9088], ["O", 0.4765, 0.0116, 0.7243], ["O", 0.1321, 0.1328, 0.6831], ["Hf", 0.9127, 0.7363, 0.8853], ["O", 0.3269, 0.6416, 0.6366], ["O", 0.4168, 0.5189, 0.8458], ["Hf", 0.3872, 0.0526, 0.9373], ["Hf", 0.1936, 0.705, 0.9379], ["O", 0.7786, 0.6255, 0.6349], ["O", 0.9803, 0.466, 0.6349], ["O", 0.1979, 0.4302, 0.7977], ["O", 0.8289, 0.1527, 0.9604], ["O", 0.2155, 0.8703, 0.9608], ["Er", 0.918, 0.0812, 0.6628], ["O", 0.5306, 0.6343, 0.911], ["O", 0.2426, 0.0769, 0.9079], ["O", 0.6717, 0.9585, 0.9017], ["Hf", 0.4957, 0.9574, 0.8838], ["O", 0.5236, 0.1446, 0.8992], ["O", 0.6617, 0.8301, 0.6348], ["O", 0.1104, 0.5693, 0.6926], ["O", 0.2539, 0.4351, 0.6864], ["Hf", 0.4911, 0.9739, 0.678], ["O", 0.632, 0.6451, 0.6843], ["O", 0.7564, 0.5695, 0.9102], ["Hf", 0.6482, 0.7798, 0.8835], ["O", 0.9639, 0.4959, 0.7921], ["O", 0.8259, 0.8246, 0.7454], ["O", 0.4663, 0.3233, 0.6855], ["Hf", 0.1501, 0.4954, 0.6572], ["O", 0.0006, 0.1377, 0.9111], ["O", 0.819, 0.318, 0.8346], ["O", 0.4161, 0.0436, 0.7807], ["O", 0.7065, 0.8377, 0.9609], ["Hf", 0.5161, 0.6869, 0.6564], ["Hf", 0.1749, 0.5948, 0.7818], ["Er", 0.761, 0.1161, 0.729], ["O", 0.0676, 0.0191, 0.7774], ["O", 0.2458, 0.5954, 0.909], ["Er", 0.0279, 0.0119, 0.7307], ["O", 0.2262, 0.7659, 0.7579], ["O", 0.3209, 0.1646, 0.9609], ["O", 0.2069, 0.022, 0.8224], ["Hf", 0.771, 0.3823, 0.7605], ["O", 0.1527, 0.8238, 0.6367], ["O", 0.4762, 0.4862, 0.6386], ["Hf", 0.1476, 0.9593, 0.6621], ["O", 0.3616, 0.874, 0.9171], ["O", 0.8051, 0.4739, 0.6829], ["O", 0.9734, 0.2993, 0.6777], ["O", 0.8126, 0.9703, 0.701], ["O", 0.8749, 0.7218, 0.8053], ["O", 0.2076, 0.4981, 0.746], ["Hf", 0.6556, 0.4925, 0.6625], ["Hf", 0.165, 0.1731, 0.934], ["O", 0.3957, 0.6863, 0.7773], ["Hf", 0.6943, 0.0975, 0.813], ["Er", 0.3755, 0.4806, 0.7669], ["Hf", 0.6603, 0.7839, 0.7192], ["O", 0.6784, 0.1448, 0.6859], ["O", 0.9731, 0.6337, 0.8552], ["Hf", 0.6882, 0.2887, 0.8713], ["O", 0.7388, 0.1887, 0.7741], ["O", 0.6973, 0.3569, 0.96], ["Hf", 0.434, 0.8926, 0.762], ["O", 0.1635, 0.3322, 0.6352], ["O", 0.3847, 0.2649, 0.8542], ["Hf", 0.5111, 0.4228, 0.8256], ["O", 0.0216, 0.5392, 0.9595], ["O", 0.2051, 0.3489, 0.9596], ["O", 0.7684, 0.7462, 0.8579], ["O", 0.2919, 0.1526, 0.6364], ["Hf", 0.8555, 0.5373, 0.822], ["O", 0.0054, 0.029, 0.9598], ["O", 0.5482, 0.9049, 0.8036], ["O", 0.5723, 0.6057, 0.7438], ["Hf", 0.8073, 0.3103, 0.6594], ["Hf", 0.4333, 0.1724, 0.7163], ["Hf", 0.7398, 0.6564, 0.7714], ["Hf", 0.2527, 0.0447, 0.8646], ["Hf", 0.4469, 0.7019, 0.8197], ["O", 0.1111, 0.1925, 0.8442], ["Hf", 0.3446, 0.5206, 0.9349], ["O", 0.4923, 0.9765, 0.6373], ["O", 0.3066, 0.8985, 0.8643], ["O", 0.8184, 0.1635, 0.6341], ["Hf", 0.0782, 0.3811, 0.7169], ["O", 0.1321, 0.4397, 0.8591], ["O", 0.039, 0.8498, 0.6973], ["Er", 0.9714, 0.6343, 0.709], ["O", 0.6156, 0.903, 0.7439], ["O", 0.6041, 0.2974, 0.7373], ["O", 0.0459, 0.9187, 0.8665], ["O", 0.8169, 0.8275, 0.9119], ["Er", 0.1716, 0.6501, 0.8687], ["O", 0.9984, 0.9794, 0.6364], ["O", 0.8368, 0.6475, 0.9623], ["O", 0.676, 0.4411, 0.8492], ["Hf", 0.8351, 0.0214, 0.9345], ["O", 0.2727, 0.1415, 0.7391], ["O", 0.9894, 0.1876, 0.7329], ["Hf", 0.2761, 0.1045, 0.7843]]}, "definitions": "The barrier for holes is the channel's valence edge less the insulator's, and that for electrons is the insulator's conduction edge less the channel's. By our own rule, the glass's valence edge passes over one filled level for every 20 anions, which in oxides usually puts it 0.2 to 0.7 eV under the highest, and with nitrogen can put it further. Its conduction edge passes over up to as many empty levels that are spread over fewer than ten atoms.", "run_times": ["r²SCAN and HSE06 on the channel's crystal in our DFT code (4 atoms): 11 s on 16 vCPUs (Intel Xeon).", "melt, quench and vibrations of the glass with PET-MAD, 6 runs (87 atoms): 873 to 2,507 s each on 4 vCPUs (AMD EPYC, Intel Xeon).", "r²SCAN relaxation of the glass in our DFT code, 6 runs (87 atoms): 126 to 917 s each on 16 vCPUs (AMD EPYC, Intel Xeon).", "levels of the glass in our DFT code, once with HSE06 and twice with dielectric-dependent PBE0, 6 runs (87 atoms): 383 to 683 s each on 16 vCPUs (Intel Xeon).", "melt and quench of the insulator on the channel with PET-MAD, 10 runs (293 atoms): 620 to 1,708 s each on 16 vCPUs (AMD EPYC, Intel Xeon).", "r²SCAN relaxation of the stack in our DFT code, 10 runs (383 atoms): 606 to 1,293 s each on 16 vCPUs (Intel Xeon)."]}